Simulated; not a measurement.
{"formula": "Ca8As5I", "space_group": "I-4", "property": "orbital make-up of the electronic states", "method": {"name": "r²SCAN+rVV10, with Löwdin's projections of the states", "program": "our DFT code", "known_error": "In our tests on 61 crystals, our DFT code and VASP agreed within 0.05 eV on a centre and 1 point on a share nine times in ten, but another choice of orbitals often changes a share by 10 to 60% of itself, and typically moves a centre by 0.1 eV, or by 0.3 for an early metal's d and 0.7 for a metal's p."}, "notes": ["Our DFT code projects the states on free atoms' orbitals, made orthogonal by Löwdin's method, and our own script averages over energy, so counts and shares are approximate.", "A shell's centre is the mean energy of the middle 80% of its filled states, over all its element's atoms, and its marks are the means around their 10% and 90% points. Its count includes its share of the bonds, so a formally empty shell has one too.", "Energies are from the valence-band top, and states are counted down to −17 eV. A shell may have gaps between its marks, so its centre is a mean and needn't be a level. Weight in a distant band can pull a mark far out, and the centre too.", "The shares of the highest filled and the lowest empty state are means over any states that are degenerate with them. Those within 0.3 eV can differ, since a flatter band nearby can outweigh that state.", "The rest of the states lies in shells that aren't named, such as most elements' outer s, or in no orbital, as between the atoms. Most metals' empty p shells aren't projected on, so their neighbours' counts and shares take in part of that weight.", "The empty d shell of Ca is projected on for the shares, and not for the counts.", "The d shell of Ca is wide enough to take in part of the neighbours' states, so its weight in the filled states can be too high.", "These states are calculated without spin–orbit coupling, which would split I 5p.", "The remaining notes are on the crystal's structure and ground state.", "The gap in r²SCAN+rVV10 is typically 20 to 30% too narrow, by our tests."], "values": {"filled_shells": {"As 4s": {"electrons_per_atom": 1.8, "centre_eV": -9.51, "lower_mark_eV": -9.8, "upper_mark_eV": -8.9}, "As 4p": {"electrons_per_atom": 5.0, "centre_eV": -1.4, "lower_mark_eV": -2.5, "upper_mark_eV": -0.5}, "I 5p": {"electrons_per_atom": 5.6, "centre_eV": -4.94, "lower_mark_eV": -5.0, "upper_mark_eV": -3.7}}, "shares_within_0.3_eV_of_the_valence_band_top_percent": {"As 4p": 76, "Ca 3d": 19, "I 5p": 2, "the rest": 3}, "shares_within_0.3_eV_of_the_conduction_band_bottom_percent": {"Ca 3d": 81, "As 4p": 3, "As 4s": 1, "the rest": 15}, "shares_of_the_highest_filled_state_percent": {"As 4p": 80, "Ca 3d": 14, "I 5p": 3, "the rest": 2}, "shares_of_the_lowest_empty_state_percent": {"Ca 3d": 80, "As 4p": 2, "the rest": 17}}, "structure": {"cell": {"a": 9.034, "c": 8.933}, "sites": [["Ca", "8g", 0.0697, 0.3086, 0.9298], ["Ca", "8g", 0.0771, 0.1615, 0.3079], ["As", "2a", 0, 0, 0], ["As", "8g", 0.1342, 0.2479, 0.6191], ["I", "2c", 0, 0.5, 0.25]], "relaxed_in": "r²SCAN+rVV10", "starting_structure": "a calculated one from the Alexandria database"}, "ground_state": {"method": "r²SCAN+rVV10", "program": "our DFT code", "energy_above_hull_meV_per_atom": 2, "magnetic_order": "none"}, "run_times": {"this_property": ["Our DFT code, r²SCAN+rVV10 single point with density of states, 2 runs (14 atoms, 4×4×4 k-mesh, 9×9×9 k-mesh for the density of states): 88 to 89 s each on 16 vCPUs (Intel Xeon).", "Of these, the runs added for the analysis of the shells (methods run: r²SCAN+rVV10) used 23 vCPU-minutes.", "Of these, the runs added for the analysis of the band edges (methods run: r²SCAN+rVV10) used 24 vCPU-minutes.", "A calculation may also rest on runs that weren't added for it."]}}